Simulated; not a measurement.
{"formula": "Ti5IrZn4", "space_group": "P4/mmm", "property": "relaxed structure and formation energy", "method": {"name": "r²SCAN", "program": "dft", "known_error": "On alloys and other crystals with few anions or none in our tests, it missed measured formation enthalpies by 0.05 eV per atom and volumes by 1.5% on average. Its competing phases and elements may have used any of our builds. Put on one zero, their energies agreed within 0.13 meV per atom in nine of ten, but about one magnetic run in fifty ended in another state."}, "notes": ["A learned potential took the relaxation's first steps, and DFT finished it. No distortion of lower symmetry was looked for, except any that an order of spins or orbitals brings, so the crystal may be unstable against one.", "The values with spin–orbit coupling rest on a further run, with no atom moved. All the others leave it out.", "The hull is built from a list of measured and predicted phases of these elements, in the same method. Most of those were relaxed by a learned potential and then loosely by DFT, which in a few left the potential's cell as it was.", "In our tests the cohesive energies of 22 transition metals missed by 0.4 eV per atom on average, and a compound carries its elements' errors in proportion.", "The states at the Fermi level are averaged over about 0.1 eV.", "A label such as Ti1 counts that element's sites, in the structure's order.", "The formation energy is relative to ω-Ti (lower in r²SCAN than its usual form), fcc Ir and hcp Zn.", "Our list of phases has no other structure of this formula, so none was compared."], "caution": "Some of these results are doubtful; see the notes after them.", "structure": {"cell": {"a": 3.119, "c": 15.543}, "sites": [["Ti", "1a", 0, 0, 0], ["Ti", "2g", 0, 0, 0.2009], ["Ti", "2g", 0, 0, 0.4019], ["Ir", "1d", 0.5, 0.5, 0.5], ["Zn", "2h", 0.5, 0.5, 0.1001], ["Zn", "2h", 0.5, 0.5, 0.3005]], "relaxed_in": "r²SCAN", "before_relaxation": {"source": "a calculated one from the Alexandria database", "space_group": "P4/mmm", "cell": {"a": 3.159, "c": 15.487}, "sites": [["Ti", "1a", 0, 0, 0], ["Ti", "2g", 0, 0, 0.2012], ["Ti", "2g", 0, 0, 0.4029], ["Ir", "1d", 0.5, 0.5, 0.5], ["Zn", "2h", 0.5, 0.5, 0.1002], ["Zn", "2h", 0.5, 0.5, 0.3012]]}}, "values": {"formation_energy_eV_per_atom": -0.367, "energy_above_hull_meV_per_atom": 60, "cohesive_energy_eV_per_atom": 4.01, "band_gap_eV": 0.0, "states_at_fermi_level_per_eV_per_atom": 0.57, "unenhanced_sommerfeld_coefficient_mJ_per_K2_per_mol_of_atoms": 1.34, "density_g_per_cm3": 7.61, "volume_Å3_per_atom": 15.12, "magnetic_order": "none", "formation_energy_with_spin_orbit_eV_per_atom": -0.366, "band_gap_with_spin_orbit_eV": 0.0, "states_at_fermi_level_with_spin_orbit_per_eV_per_atom": 0.58, "dimensions_of_bonding": 3, "is_polar": false, "nearest_neighbours_Å": {"Ti–Ir": 2.68, "Ti–Zn": 2.69}, "neighbours": {"Ti1": "8 Zn at 2.70 Å and 6 Ti at 3.12 Å", "Ti2": "8 Zn (4 at 2.69 and 4 at 2.70 Å) and 6 Ti (5 at 3.12 and 1 at 3.13 Å)", "Ti3": "4 Ir at 2.68 Å, 4 Zn at 2.71 Å and 6 Ti (1 at 3.05, 4 at 3.12 and 1 at 3.13 Å)", "Ir": "8 Ti at 2.68 Å, 2 Zn at 3.10 Å and 4 Ir at 3.12 Å", "Zn1": "8 Ti at 2.70 Å and 6 Zn (1 at 3.11 and 5 at 3.12 Å)", "Zn2": "8 Ti (4 at 2.69 and 4 at 2.71 Å), 1 Ir at 3.10 Å and 5 Zn at 3.12 Å"}, "lowest_mixture_of_other_formulas": [{"formula": "TiZn", "space_group": "P4/mmm", "share_of_atoms": 0.4, "formation_energy_eV_per_atom": -0.263, "structure_is_by_analogy": true}, {"formula": "Ti2Ir", "space_group": "I4/mmm", "share_of_atoms": 0.3, "formation_energy_eV_per_atom": -0.781, "structure_is_by_analogy": true}, {"formula": "TiZn2", "space_group": "P6_3/mmc", "share_of_atoms": 0.3, "formation_energy_eV_per_atom": -0.29, "structure_is_from": "the Materials Project"}], "energy_above_that_mixture_meV_per_atom": 60}, "notes_on_the_results": {"notes": ["In a separate calculation of its elastic constants at 0 K, a strain lowered the structure's energy, so it came out mechanically unstable. These values are for it undistorted.", "No lower state came from starting with parallel or opposed spins."]}, "run_times": {"relaxation_and_ground_state": ["The learned potential PET-MAD, first guess at the structure, which DFT may not use (10 atoms): 19 s on 4 vCPUs (AMD EPYC).", "r²SCAN single point, 6 runs (10 atoms): from 7 s (256 k-points, light settings) to 29 s (256 k-points, spin-polarised, light settings) on 4 vCPUs (AMD EPYC), summing to 91 s.", "r²SCAN single point, 4 runs (20 atoms, 128 k-points, spin-polarised, light settings): 12 to 19 s each on 16 vCPUs (AMD EPYC), summing to 61 s.", "r²SCAN relaxation (10 atoms, 288 k-points, 6 steps): 9 s on 16 vCPUs (AMD EPYC).", "r²SCAN single point with band energies (10 atoms, 324 k-points, bands at 162 k-points): 12 s on 16 vCPUs (AMD EPYC).", "r²SCAN single point with density of states (10 atoms, 162 k-points, 1,296-point k-mesh for the density of states): 25 s on 4 vCPUs (AMD EPYC).", "r²SCAN+SOC single point with density of states (10 atoms, 162 k-points, 1,296-point k-mesh for the density of states): 25 s on 16 vCPUs (AMD EPYC).", "Together these used 38 vCPU-minutes."]}}